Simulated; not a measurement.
{"formula": "Y2Ga", "space_group": "Pnma", "property": "magnetic moments under pressure", "method": {"name": "r²SCAN, from cells of slightly less and more volume with the shape and atoms relaxed, at 0 K", "program": "dft", "known_error": "In our tests of r²SCAN on three strongly magnetic metals, the net moment's fall with pressure was within 12% of the measured one in two of them, but three times too small in YFe₂, and in 29 crystals whose d ln m/d ln V was 1 or more, another meta-GGA found no magnetic order in half, and typically differed by a factor of two in the rest."}, "notes": ["The remaining notes are on the crystal's structure and ground state.", "r²SCAN can give a metal moments that are too large, or that the real one lacks, and can choose the wrong order."], "caution": "The crystal's structure or ground state is in some doubt; see the notes after the results.", "values": {"log_moment_slope_with_log_volume": 0.37, "hydrostatic_bulk_modulus_GPa": 57.2}, "structure": {"cell": {"a": 7.805, "b": 4.494, "c": 9.147}, "sites": [["Y", "4c", 0.0315, 0.25, 0.1645], ["Y", "4c", 0.1402, 0.25, 0.5712], ["Ga", "4c", 0.2527, 0.25, 0.8766]], "relaxed_in": "r²SCAN", "starting_structure": "a calculated one from the Open Quantum Materials Database"}, "ground_state": {"method": "r²SCAN", "program": "dft", "energy_above_hull_meV_per_atom": 31, "magnetic_order": "ferromagnetic"}, "notes_on_the_results": {"notes": ["With 2% less and more volume (steps of 0.02 in ln V), and the shape and atoms relaxed, in the same magnetic order, the pressure changes by +1.18 and −1.11 GPa, which is a bulk modulus of 57.2 GPa. Each 1% of volume changes a by 0.44%, b by 0.36% and c by 0.21%.", "The integral of the spin density's size, which is 0.43 μB per atom, changes by −0.75% when squeezed and by +0.74% when stretched, so d ln m/d ln V is 0.37. The net moment changes by −0.001 and +0.001 μB per formula unit.", "The remaining notes are on the crystal's structure and ground state.", "The crystal's relaxation moved far from the starting structure."]}, "run_times": {"this_property": ["r²SCAN relaxation in a fixed cell, 8 runs (12 atoms, 280 k-points, spin-polarised): from 18 s (2 steps) to 65 s (4 steps) on 16 vCPUs, summing to 5.3 min."]}}